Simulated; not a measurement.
{"formula": "RbPbTbBr6", "space_group": "P-31c", "property": "relaxed structure and formation energy", "method": {"name": "r²SCAN+rVV10", "program": "our DFT code"}, "notes": ["A learned potential took the relaxation's first steps, and DFT finished it. No distortion of lower symmetry was looked for, except any that an order of spins or orbitals brings, so the crystal may be unstable against one.", "The hull is built from a list of measured and predicted phases of these elements, in the same method. Most of those were relaxed by a learned potential and then loosely by DFT, which in a few left the potential's cell as it was.", "Our list of phases has no other structure of this formula, so none was compared.", "Tb is calculated as trivalent, with its 4f electrons held in the core, so their moment and levels are left out. Its PAW file is pslibrary's, regenerated with an added f projector that was set by agreement with VASP.", "Holding 4f in the core leaves false steps in formation energy from one lanthanide to the next. The energy above the hull mostly cancels these steps. A frozen 4f shell overstates the lanthanides' contraction. In our r²SCAN tests against measured cells, insulators' volumes were typically 2% too large with Pr or Nd and 1 to 2% too small with Dy to Tm, against 0.5% too large with Y, La or Lu.", "The gap in r²SCAN+rVV10 is usually too narrow, but the 4f levels that are left out, above all Pr's and Tb's, can really lie inside a wide gap, and make the real one narrower still."], "values": {"formation_energy_eV_per_atom": -1.74, "energy_above_hull_meV_per_atom": 35, "band_gap_eV": 4.51, "gap_is_direct": false, "least_direct_gap_eV": 4.53, "density_g_per_cm3": 4.45, "volume_Å3_per_atom": 38.63, "magnetic_order_without_4f_moments": "none", "dimensions_of_bonding": 3, "is_polar": false, "nearest_neighbours_Å": {"Tb–Br": 2.81, "Pb–Br": 3.02, "Rb–Br": 3.37}, "neighbours": {"Rb": "6 Br at 3.37 Å [RbBr₆ octahedron, angles 86 to 94°]", "Pb": "6 Br at 3.02 Å [PbBr₆ octahedron, angles 79 to 97°]", "Tb": "6 Br at 2.81 Å [TbBr₆ octahedron, angles 86 to 97°]", "Br": "1 Tb at 2.81 Å, 1 Pb at 3.02 Å and 1 Rb at 3.37 Å"}, "lowest_mixture_of_other_formulas": [{"formula": "RbPb2Br5", "space_group": "I4/mcm", "share_of_atoms": 0.444, "formation_energy_eV_per_atom": -1.324, "structure_is_from": "the Materials Project"}, {"formula": "TbBr3", "space_group": "Cmcm", "share_of_atoms": 0.333, "formation_energy_eV_per_atom": -2.144, "structure_is_by_analogy": true}, {"formula": "Rb2TbBr5", "space_group": "Pnma", "share_of_atoms": 0.222, "formation_energy_eV_per_atom": -2.128, "structure_is_by_analogy": true}], "energy_above_that_mixture_meV_per_atom": 35}, "structure": {"cell": {"a": 7.608, "c": 13.871}, "sites": [["Rb", "2b", 0, 0, 0], ["Pb", "2c", "1/3", "2/3", 0.25], ["Tb", "2d", "2/3", "1/3", 0.25], ["Br", "12i", 0.021, 0.3834, 0.6311]], "relaxed_in": "r²SCAN+rVV10", "before_relaxation": {"source": "a calculated one from the Alexandria database", "space_group": "P-31c", "cell": {"a": 7.691, "c": 14.906}, "sites": [["Rb", "2b", 0, 0, 0], ["Pb", "2c", "1/3", "2/3", 0.25], ["Tb", "2d", "2/3", "1/3", 0.25], ["Br", "12i", 0.0223, 0.3821, 0.6389]]}}, "notes_on_the_results": {"notes": ["Without spin–orbit coupling, the formation energy of a compound of Pb or Bi is probably too low.", "Through its 6 Br, Pb shares edges with 3 Tb. Through its 6 Br, Tb shares edges with 3 Pb. That count leaves out Rb.", "The formation energy is relative to bcc Rb, fcc Pb, hcp Tb (taken without spin, though weak 5d moments would lower that metal by about 20 meV per atom in r²SCAN with 4f frozen) and solid Br₂.", "No moments survive from a start with parallel spins.", "The band gap is indirect, from a point near k = (0.27, 0.2, 0) to a point near k = (0.32, 0.32, 0.31). At their nearest, the two edges' k-points lie 0.20 Å⁻¹ apart. The least direct gap lies at a point near k = (0.31, 0.31, 0.22). The calculation leaves out spin–orbit coupling, which may narrow its gap. In our tests on 186 insulators with lead, it took 0.3 eV off the gap in the median, and up to 1.4. Here k is in the reciprocal axes of the conventional cell.", "A further run with spin–orbit coupling gave no result, since in it the electrons did not reach self-consistency."], "on_the_method": {"known_error": "On compounds with a large volume per atom in our tests, it missed measured formation enthalpies by 0.06 eV per atom and volumes by 1.7% on average. Its competing phases and elements may have used any of our builds. Put on one zero, their energies agreed within 0.13 meV per atom in nine of ten, but about one magnetic run in fifty ended in another state."}}, "run_times": {"relaxation_and_ground_state": ["The learned potential PET-OMat, first guess at the structure, which DFT may not use (18 atoms): 14 s on 4 vCPUs (Intel Xeon).", "Our DFT code, r²SCAN+rVV10 single point (18 atoms, 18 k-points, spin-polarised): 41 s on 4 vCPUs (Intel Xeon).", "Our DFT code, r²SCAN+rVV10 relaxation, 3 runs (18 atoms): from 5 s (18 k-points, 2 steps) to 19 s (18 k-points, 7 steps) on 16 vCPUs, summing to 35 s.", "Our DFT code, r²SCAN+rVV10 single point with band energies, 3 runs (18 atoms, 18 k-points): from 11 s (bands at 12 k-points) to 15 s (bands at 28 k-points) on 16 vCPUs (Intel Xeon), summing to 41 s."]}}